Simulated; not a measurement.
{"formula": "Rb2TaOCl5", "space_group": "I4mm", "property": "electric field gradients and quadrupole couplings", "method": {"name": "r²SCAN+rVV10", "program": "dft", "known_error": "In our tests on 74 crystals, 83 quadrupole couplings of various elements lay typically 10% from the measured ones, and within 25% four times in five, though small ones can be far off."}, "notes": ["The gradients are for atoms at rest. Vzz is the tensor's principal value of largest size. A coupling is the size of eQVzz/h, for the isotope's tabulated quadrupole moment Q (Stone, IAEA, INDC(NDS)-0833, 2021). A site's number counts its element's sites in the structure's order.", "Spin–orbit coupling is left out, which can move the gradients at and beside Ta. In our tests it moved some heavy elements' by next to nothing, and Bi's in Bi₂Se₃ by over half.", "The remaining notes are on the crystal's structure and ground state.", "The gap of a halide in r²SCAN+rVV10 is typically 25 to 35% too narrow, by our tests."], "values": {"sites": {"Rb": {"Vzz_1e21_V_per_m2": -2.2, "asymmetry": 0.63, "isotope": "87Rb", "quadrupole_coupling_size_MHz": 7.09, "highest_NQR_line_MHz": 3.77}, "Ta": {"Vzz_1e21_V_per_m2": -35.3, "asymmetry": 0.0, "isotope": "181Ta", "quadrupole_coupling_size_MHz": 2705, "highest_NQR_line_MHz": 580}, "O": {"Vzz_1e21_V_per_m2": -6.09, "asymmetry": 0.0, "isotope": "17O", "quadrupole_coupling_size_MHz": 3.77, "highest_NQR_line_MHz": 1.13}, "Cl1": {"Vzz_1e21_V_per_m2": 4.39, "asymmetry": 0.0, "Vzz_axis": "along c (towards a neighbouring Ta)", "isotope": "35Cl", "quadrupole_coupling_size_MHz": 8.67, "highest_NQR_line_MHz": 4.33}, "Cl2": {"Vzz_1e21_V_per_m2": 8.49, "asymmetry": 0.45, "Vzz_axis": "towards a neighbouring Ta", "isotope": "35Cl", "quadrupole_coupling_size_MHz": 16.8, "highest_NQR_line_MHz": 8.66}}}, "structure": {"cell": {"a": 6.842, "c": 10.134}, "sites": [["Rb", "4b", 0, 0.5, 0], ["Ta", "2a", 0, 0, 0.2287], ["O", "2a", 0, 0, 0.0568], ["Cl", "2a", 0, 0, 0.4873], ["Cl", "8c", 0.247, 0.247, 0.252]], "relaxed_in": "r²SCAN+rVV10", "starting_structure": "a calculated one from the Alexandria database"}, "ground_state": {"method": "r²SCAN+rVV10", "program": "dft", "energy_above_hull_meV_per_atom": 23, "magnetic_order": "none"}, "notes_on_the_results": {"notes": ["By Löwdin's projections, Cl1's p orbital along the axis of Vzz holds 1.82 electrons, and the two across it 1.92 each on average; Cl2's p orbital along the axis of Vzz holds 1.71 electrons, and the two across it 1.88 each on average. These counts move charge from anions to cations, so they compare only between sites with like neighbours, and to about 0.03 electron. In our tests an imbalance of under 0.2 electron followed the gradient poorly."]}, "run_times": {"this_property": ["r²SCAN+rVV10 single point with electric field gradients (9 atoms, 200 k-points): 20 s on 4 vCPUs (Intel Xeon).", "r²SCAN+rVV10 single point (9 atoms, 200 k-points): 40 s on 4 vCPUs (Intel Xeon).", "Together these used 4.0 vCPU-minutes."]}}